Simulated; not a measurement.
{"material": "Pd₃B on InP(110)", "family": "metallic compounds on III–V and II–VI semiconductors", "design": {"semiconductor": "InP", "face": "(110)", "contact": "Pd3B"}, "name": "Pd₃B on InP(110)", "semiconductor": "InP", "semiconductor_face": "(110)", "contact": "Pd3B", "contact_structure": "relaxed from COD 1511295", "contact_space_group": "Pnma", "spin": "none, so any magnetic order is left out", "terminating_element": null, "segregated_element": null, "method": "Periodic cells of alternating semiconductor and contact, each with two interfaces and its own orientation of the contact, which takes the strain. The learned potential PET-MAD chose each cell's endings and arrangement. Our DFT code then relaxed all but the semiconductor's middle in r²SCAN (PAW, 480 eV). A barrier joins r²SCAN's Fermi level to the bulk's HSE06 band edges through the electrostatic potential in that middle, with spin–orbit coupling in the valence edge. It and the interface energy are means of the cell's two interfaces. The interface energy is against the bulk semiconductor and the strained contact, whose strain energy is the learned potential's, at the chemical potentials given, which are in the middle of any range that is left free, and against the pure element for any added atoms. That with no reservoir has each cell at the potentials that favour it least, of those that the two crystals allow. A relaxation has settled once its forces are under 0.12 eV/Å and the next step promises under 0.03 eV, or once they are under 0.35 eV/Å and two steps have gained under 0.03 eV.", "check_against_measurements": {"summary": "This method failed its comparison with measurements on such contacts. Against 47 published barriers of cleanly laid contacts on III–V crystals, nearly all pure metals and two on an antimony-covered face, it was 0.30 eV off (root mean square), and 0.19 eV too low on average. The difference between two contacts on one crystal was 0.22 eV off, which is worse than the 0.17 eV of predicting none, though the difference between two semiconductors under one metal did beat that. These compounds, the ordered alloys and interface energies are unchecked. So these values are this method's, and aren't known to be a real contact's.", "properties": {}}, "notes": ["every interface is clean and at 0 K; the search lets the outer 3 to 4 Å of each crystal mix, which for a reactive metal can take up most or all of the contact, as that may be only 11 Å thick", "the search is short and can miss the lowest arrangement, and the barriers have no image lowering or band bending", "the k-mesh is shifted to leave out the zone's centre, so states at a band's very edge aren't sampled; a negative barrier means that the Fermi level lies in the band, and its size is rough", "VASP supplied the band edges' small steps from the k-mesh to the true extrema, and the spin–orbit shift"], "caution": "Some of these results are doubtful; see the notes after them.", "electron_barrier_eV": 0.26, "hole_barrier_eV": 1.07, "hse06_band_gap_eV": 1.34, "interface_energy_J_per_m2": 0.04, "interface_energy_with_no_reservoir_J_per_m2": 0.32, "values_are": "means over the cells", "cells_without_a_result": 0, "barrier_standard_error_eV": 0.1, "barrier_standard_error_is": "from the 0.14 eV by which such a contact's cells usually scatter", "chemical_potentials_against_the_elements_eV": {"In": -0.38, "P": -0.38, "Pd": -0.18, "B": -0.55}, "cells": [{"contact_face": "(100)", "contact_strains_percent": [5.2, -5.3], "area_angstrom2": 73.9, "formula": "B19In39P38Pd69", "electron_barrier_eV": 0.25, "hole_barrier_eV": 1.08, "interface_energy_J_per_m2": 0.19, "rough_electron_barriers_at_the_semiconductors_upper_and_lower_faces_from_the_field_in_its_middle_eV": [0.38, 0.13], "k_mesh": [4, 4, 1], "largest_force_eV_per_angstrom": 0.068, "relaxation_settled": true, "thickest_mixed_layer_angstrom": 2.0, "contact_atoms": 88, "contact_atoms_over_3.6_angstrom_from_the_semiconductors": 54, "structure_from_the_learned_potential": {"lattice_angstrom": [[4.174, 5.904, 0.0], [-8.349, 5.904, 0.0], [4.508, -0.129, 41.556]], "species": ["Pd", "Pd", "Pd", "Pd", "B", "B", "Pd", "Pd", "B", "Pd", "Pd", "B", "Pd", "Pd", "Pd", "Pd", "Pd", "P", "Pd", "Pd", "P", "Pd", "In", "In", "Pd", "In", "In", "P", "In", "P", "In", "P", "P", "P", "P", "In", "In", "In", "In", "In", "In", "P", "P", "P", "In", "In", "In", "P", "P", "P", "In", "In", "In", "P", "P", "P", "In", "In", "In", "P", "P", "P", "In", "In", "In", "P", "P", "P", "In", "In", "In", "P", "P", "P", "P", "In", "P", "In", "P", "In", "In", "In", "P", "P", "P", "In", "P", "In", "P", "In", "P", "In", "In", "In", "Pd", "In", "Pd", "Pd", "Pd", "P", "Pd", "P", "Pd", "Pd", "P", "Pd", "Pd", "Pd", "Pd", "Pd", "B", "B", "B", "Pd", "Pd", "Pd", "Pd", "Pd", "Pd", "Pd", "Pd", "B", "B", "Pd", "Pd", "Pd", "Pd", "B", "B", "Pd", "Pd", "Pd", "Pd", "Pd", "Pd", "Pd", "Pd", "B", "B", "Pd", "Pd", "Pd", "Pd", "B", "B", "Pd", "Pd", "Pd", "Pd", "Pd", "Pd", "Pd", "Pd", "B", "B", "Pd", "Pd", "Pd", "Pd", "B", "B", "Pd", "Pd", "Pd", "Pd"], "cartesian_positions_angstrom": [[-5.097, 4.852, -15.289], [-1.003, 1.953, -15.254], [1.522, 5.656, -15.241], [-2.404, 8.56, -15.16], [-2.769, 6.386, -14.891], [1.225, 3.21, -14.876], [0.513, 8.308, -14.399], [-3.431, 10.875, -14.319], [3.266, 6.013, -14.337], [-4.551, 7.327, -14.039], [-0.415, 4.267, -13.839], [-1.273, 9.4, -13.511], [-3.21, 4.94, -13.4], [0.991, 1.679, -13.346], [2.47, 4.038, -13.158], [-1.442, 6.934, -13.138], [2.3, 6.834, -12.685], [-2.059, 3.167, -12.636], [-5.712, 5.431, -12.293], [-3.09, 8.988, -12.219], [-5.505, 7.906, -11.891], [-0.11, 8.902, -11.61], [0.256, 5.676, -11.563], [-4.08, 11.554, -11.404], [-0.291, 2.751, -11.172], [-3.212, 6.428, -11.162], [-2.098, 8.892, -9.593], [-4.123, 4.582, -9.546], [-6.186, 8.782, -9.458], [0.066, 4.407, -9.368], [-2.161, 2.992, -9.306], [-4.164, 10.33, -9.208], [-2.068, 7.446, -7.401], [-6.234, 7.378, -7.317], [2.058, 7.364, -7.301], [-4.147, 5.916, -7.295], [-0.044, 5.921, -7.275], [0.014, 0.056, -7.231], [-2.087, 8.855, -5.218], [-6.262, 8.855, -5.218], [-2.087, 2.952, -5.218], [-4.174, 4.428, -5.218], [-4.174, 10.331, -5.218], [0.0, 4.428, -5.218], [-4.174, 5.904, -3.131], [-4.174, 11.807, -3.131], [0.0, 5.904, -3.131], [-2.087, 7.38, -3.131], [-6.262, 7.38, -3.131], [2.087, 7.38, -3.131], [-2.087, 8.855, -1.044], [-6.262, 8.855, -1.044], [-2.087, 2.952, -1.044], [-4.174, 4.428, -1.044], [-4.174, 10.331, -1.044], [0.0, 4.428, -1.044], [-4.174, 5.904, 1.044], [-8.349, 5.904, 1.044], [0.0, 5.904, 1.044], [-2.087, 7.38, 1.044], [-6.262, 7.38, 1.044], [2.087, 7.38, 1.044], [-2.087, 8.855, 3.131], [-6.262, 8.855, 3.131], [-2.087, 2.952, 3.131], [-4.174, 4.428, 3.131], [-4.174, 10.331, 3.131], [0.0, 4.428, 3.131], [-4.174, 5.904, 5.218], [-8.349, 5.904, 5.218], [0.0, 5.904, 5.218], [-2.087, 7.38, 5.218], [-6.262, 7.38, 5.218], [2.087, 7.38, 5.218], [-4.189, 4.366, 7.26], [-6.254, 8.882, 7.283], [-0.002, 4.43, 7.289], [-2.077, 2.936, 7.313], [-4.171, 10.356, 7.337], [-2.123, 8.824, 7.344], [-4.23, 5.869, 9.3], [0.012, 5.959, 9.325], [-6.26, 7.409, 9.354], [-2.057, 1.498, 9.437], [-2.144, 7.338, 9.455], [-4.149, 11.798, 9.466], [-4.374, 4.334, 11.367], [-2.086, 3.131, 11.427], [0.1, 4.499, 11.446], [-6.056, 8.804, 11.493], [-4.106, 10.435, 11.625], [-2.244, 8.624, 11.719], [-4.9, 6.349, 12.982], [0.112, 6.483, 13.164], [0.482, 3.139, 13.434], [-0.151, 0.339, 13.664], [-4.749, 3.44, 13.918], [-2.132, 2.327, 13.99], [-2.342, 7.009, 14.019], [-2.633, 4.618, 14.138], [1.762, 5.695, 15.048], [2.06, 3.456, 15.114], [-6.323, 5.425, 15.187], [-4.752, 7.675, 15.353], [-2.521, 8.968, 15.418], [-0.823, 4.398, 15.564], [0.585, 1.858, 15.893], [-0.17, 7.49, 16.074], [-3.526, 5.175, 16.128], [-4.36, 10.197, 16.432], [-5.287, 6.185, 16.975], [-0.914, 2.919, 17.065], [0.676, 6.102, 17.225], [1.353, 4.191, 17.309], [-2.729, 7.486, 17.278], [2.69, 6.685, 17.402], [-1.368, 9.752, 17.343], [-5.367, 8.045, 18.089], [-1.218, 5.333, 18.052], [-7.135, 6.061, 18.121], [-2.821, 3.164, 17.983], [-0.976, 7.859, 18.45], [3.408, 4.816, 18.519], [-4.175, 5.674, 18.856], [-0.142, 2.681, 18.965], [-3.376, 9.484, 19.284], [0.717, 6.723, 19.313], [-6.703, 7.533, 19.714], [-2.523, 4.522, 19.709], [-2.152, 7.047, 20.078], [2.032, 4.022, 19.981], [-0.638, 9.224, 20.062], [3.444, 6.226, 20.159], [-4.79, 7.676, 20.868], [-0.579, 4.791, 20.806], [-6.36, 5.562, 20.831], [-2.176, 2.68, 20.889], [-2.567, 8.94, 21.234], [1.561, 5.965, 21.241], [-3.365, 5.1, 21.628], [0.799, 2.102, 21.631], [-4.252, 10.101, 22.025], [-0.05, 7.211, 22.073], [-5.059, 6.211, 22.46], [-0.83, 3.348, 22.416], [-2.786, 7.488, 22.82], [1.401, 4.513, 22.763], [-1.288, 9.677, 22.813], [2.838, 6.732, 22.848], [-5.452, 8.118, 23.578], [-1.238, 5.22, 23.518], [-7.026, 6.004, 23.592], [-2.83, 3.114, 23.688], [-0.862, 7.836, 24.004], [3.368, 4.857, 23.932], [-4.244, 5.675, 24.418], [-0.05, 2.77, 24.348], [-3.386, 9.468, 24.76], [0.772, 6.583, 24.785], [-6.787, 7.494, 25.167], [-2.469, 4.61, 25.149], [-2.14, 6.98, 25.532], [2.072, 4.136, 25.467], [-0.677, 9.215, 25.657], [3.572, 6.292, 25.571]]}, "structure_relaxed_in_r2scan": {"lattice_angstrom": [[4.174, 5.904, 0.0], [-8.349, 5.904, 0.0], [4.506, -0.146, 41.564]], "species": ["Pd", "Pd", "Pd", "Pd", "B", "B", "Pd", "Pd", "B", "Pd", "Pd", "B", "Pd", "Pd", "Pd", "Pd", "Pd", "P", "Pd", "Pd", "P", "Pd", "In", "In", "Pd", "In", "In", "P", "In", "P", "In", "P", "P", "P", "P", "In", "In", "In", "In", "In", "In", "P", "P", "P", "In", "In", "In", "P", "P", "P", "In", "In", "In", "P", "P", "P", "In", "In", "In", "P", "P", "P", "In", "In", "In", "P", "P", "P", "In", "In", "In", "P", "P", "P", "P", "In", "P", "In", "P", "In", "In", "In", "P", "P", "P", "In", "P", "In", "P", "In", "P", "In", "In", "In", "Pd", "In", "Pd", "Pd", "Pd", "P", "Pd", "P", "Pd", "Pd", "P", "Pd", "Pd", "Pd", "Pd", "Pd", "B", "B", "B", "Pd", "Pd", "Pd", "Pd", "Pd", "Pd", "Pd", "Pd", "B", "B", "Pd", "Pd", "Pd", "Pd", "B", "B", "Pd", "Pd", "Pd", "Pd", "Pd", "Pd", "Pd", "Pd", "B", "B", "Pd", "Pd", "Pd", "Pd", "B", "B", "Pd", "Pd", "Pd", "Pd", "Pd", "Pd", "Pd", "Pd", "B", "B", "Pd", "Pd", "Pd", "Pd", "B", "B", "Pd", "Pd", "Pd", "Pd"], "cartesian_positions_angstrom": [[-5.095, 4.867, -15.312], [-1.012, 1.968, -15.198], [1.511, 5.707, -15.291], [-2.419, 8.593, -15.187], [-2.796, 6.422, -14.921], [1.227, 3.173, -14.896], [0.482, 8.332, -14.421], [-3.425, 10.932, -14.349], [3.215, 5.98, -14.295], [-4.561, 7.326, -14.078], [-0.344, 4.309, -13.855], [-1.305, 9.407, -13.533], [-3.188, 4.949, -13.435], [1.011, 1.696, -13.303], [2.507, 4.058, -13.236], [-1.455, 6.977, -13.159], [2.248, 6.833, -12.662], [-2.026, 3.158, -12.781], [-5.697, 5.427, -12.331], [-3.109, 9.0, -12.233], [-5.475, 7.941, -11.884], [-0.103, 8.944, -11.621], [0.203, 5.679, -11.544], [-4.083, 11.53, -11.438], [-0.362, 2.782, -11.18], [-3.238, 6.414, -11.204], [-2.104, 8.891, -9.629], [-4.106, 4.573, -9.55], [-6.181, 8.769, -9.473], [0.066, 4.384, -9.358], [-2.165, 2.984, -9.279], [-4.171, 10.342, -9.21], [-2.074, 7.451, -7.401], [-6.232, 7.378, -7.314], [2.056, 7.352, -7.281], [-4.139, 5.911, -7.294], [-0.054, 5.916, -7.272], [0.019, 0.051, -7.236], [-2.087, 8.855, -5.218], [-6.262, 8.855, -5.218], [-2.087, 2.952, -5.218], [-4.174, 4.428, -5.218], [-4.174, 10.331, -5.218], [0.0, 4.428, -5.218], [-4.174, 5.904, -3.131], [-4.174, 11.807, -3.131], [0.0, 5.904, -3.131], [-2.087, 7.38, -3.131], [-6.262, 7.38, -3.131], [2.087, 7.38, -3.131], [-2.087, 8.855, -1.044], [-6.262, 8.855, -1.044], [-2.087, 2.952, -1.044], [-4.174, 4.428, -1.044], [-4.174, 10.331, -1.044], [0.0, 4.428, -1.044], [-4.174, 5.904, 1.044], [-8.349, 5.904, 1.044], [0.0, 5.904, 1.044], [-2.087, 7.38, 1.044], [-6.262, 7.38, 1.044], [2.087, 7.38, 1.044], [-2.087, 8.855, 3.131], [-6.262, 8.855, 3.131], [-2.087, 2.952, 3.131], [-4.174, 4.428, 3.131], [-4.174, 10.331, 3.131], [0.0, 4.428, 3.131], [-4.174, 5.904, 5.218], [-8.349, 5.904, 5.218], [0.0, 5.904, 5.218], [-2.087, 7.38, 5.218], [-6.262, 7.38, 5.218], [2.087, 7.38, 5.218], [-4.188, 4.373, 7.245], [-6.249, 8.893, 7.282], [0.001, 4.438, 7.283], [-2.074, 2.942, 7.32], [-4.163, 10.366, 7.336], [-2.117, 8.822, 7.353], [-4.231, 5.883, 9.275], [0.022, 5.965, 9.315], [-6.258, 7.43, 9.353], [-2.058, 1.527, 9.45], [-2.138, 7.344, 9.452], [-4.149, 11.814, 9.468], [-4.398, 4.369, 11.319], [-2.114, 3.184, 11.454], [0.086, 4.546, 11.461], [-6.047, 8.843, 11.483], [-4.095, 10.461, 11.629], [-2.24, 8.622, 11.743], [-4.846, 6.288, 13.035], [0.119, 6.521, 13.171], [0.513, 3.151, 13.418], [-0.129, 0.322, 13.696], [-4.73, 3.398, 13.947], [-2.094, 2.328, 13.999], [-2.343, 7.0, 14.058], [-2.612, 4.624, 14.174], [1.766, 5.688, 15.047], [2.076, 3.45, 15.14], [-6.305, 5.417, 15.209], [-4.747, 7.661, 15.403], [-2.501, 8.965, 15.438], [-0.782, 4.438, 15.57], [0.577, 1.897, 15.922], [-0.186, 7.469, 16.08], [-3.52, 5.14, 16.166], [-4.337, 10.168, 16.433], [-5.247, 6.167, 17.016], [-0.991, 2.956, 17.064], [0.678, 6.099, 17.216], [1.423, 4.21, 17.353], [-2.687, 7.44, 17.316], [2.691, 6.711, 17.374], [-1.388, 9.752, 17.368], [-5.349, 8.028, 18.13], [-1.213, 5.229, 18.081], [-7.145, 6.073, 18.085], [-2.882, 3.122, 18.014], [-0.953, 7.894, 18.459], [3.388, 4.806, 18.487], [-4.193, 5.658, 18.896], [-0.128, 2.684, 18.946], [-3.376, 9.496, 19.276], [0.693, 6.678, 19.295], [-6.717, 7.494, 19.709], [-2.529, 4.529, 19.719], [-2.146, 7.033, 20.058], [2.038, 4.014, 20.032], [-0.66, 9.217, 20.099], [3.428, 6.232, 20.104], [-4.786, 7.679, 20.882], [-0.592, 4.774, 20.847], [-6.381, 5.584, 20.823], [-2.195, 2.674, 20.853], [-2.583, 8.911, 21.227], [1.568, 5.922, 21.225], [-3.382, 5.109, 21.64], [0.777, 2.119, 21.623], [-4.242, 10.103, 22.014], [-0.041, 7.184, 22.05], [-5.08, 6.216, 22.476], [-0.881, 3.311, 22.431], [-2.765, 7.476, 22.815], [1.408, 4.506, 22.789], [-1.293, 9.678, 22.798], [2.854, 6.718, 22.799], [-5.434, 8.108, 23.588], [-1.254, 5.211, 23.547], [-7.021, 6.008, 23.582], [-2.836, 3.104, 23.644], [-0.886, 7.825, 23.986], [3.363, 4.839, 23.926], [-4.237, 5.686, 24.435], [-0.063, 2.753, 24.353], [-3.387, 9.462, 24.76], [0.77, 6.588, 24.753], [-6.77, 7.521, 25.164], [-2.496, 4.567, 25.149], [-2.145, 6.996, 25.552], [2.077, 4.102, 25.464], [-0.668, 9.223, 25.621], [3.526, 6.291, 25.538]]}}, {"contact_face": "(001)", "contact_strains_percent": [-5.3, -6.8], "area_angstrom2": 73.9, "formula": "B20In36P36Pd74", "electron_barrier_eV": 0.27, "hole_barrier_eV": 1.06, "interface_energy_J_per_m2": -0.11, "rough_electron_barriers_at_the_semiconductors_upper_and_lower_faces_from_the_field_in_its_middle_eV": [0.4, 0.15], "k_mesh": [4, 4, 1], "largest_force_eV_per_angstrom": 0.059, "relaxation_settled": true, "thickest_mixed_layer_angstrom": 2.5, "contact_atoms": 94, "contact_atoms_over_3.6_angstrom_from_the_semiconductors": 56, "structure_from_the_learned_potential": {"lattice_angstrom": [[4.174, 5.904, 0.0], [-8.349, 5.904, 0.0], [2.819, -3.346, 41.113]], "species": ["Pd", "Pd", "Pd", "Pd", "Pd", "Pd", "B", "B", "B", "B", "Pd", "Pd", "Pd", "Pd", "Pd", "P", "Pd", "P", "Pd", "Pd", "Pd", "Pd", "In", "P", "In", "Pd", "In", "Pd", "Pd", "P", "In", "P", "P", "In", "In", "P", "In", "P", "P", "In", "In", "In", "In", "In", "P", "P", "P", "In", "In", "In", "P", "P", "P", "In", "In", "In", "P", "P", "P", "In", "In", "In", "P", "P", "P", "In", "In", "In", "P", "P", "P", "In", "In", "In", "P", "P", "P", "P", "P", "P", "In", "In", "In", "In", "In", "In", "P", "P", "P", "Pd", "P", "P", "Pd", "In", "P", "In", "Pd", "In", "Pd", "Pd", "Pd", "Pd", "Pd", "Pd", "Pd", "Pd", "Pd", "Pd", "B", "B", "B", "B", "Pd", "Pd", "Pd", "Pd", "Pd", "Pd", "Pd", "Pd", "Pd", "Pd", "Pd", "Pd", "B", "B", "B", "B", "Pd", "Pd", "Pd", "Pd", "Pd", "Pd", "Pd", "Pd", "Pd", "Pd", "Pd", "Pd", "B", "B", "B", "B", "Pd", "Pd", "Pd", "Pd", "Pd", "Pd", "Pd", "Pd", "Pd", "Pd", "Pd", "Pd", "B", "B", "B", "B", "Pd", "Pd", "Pd", "Pd", "Pd", "Pd"], "cartesian_positions_angstrom": [[-2.072, 8.513, -15.887], [1.312, 3.941, -16.056], [-3.114, 6.044, -15.357], [-1.325, 2.7, -15.424], [-5.853, 5.434, -15.435], [2.491, 6.028, -14.568], [-1.051, 6.731, -15.765], [-3.908, 11.865, -15.191], [-5.288, 9.298, -15.101], [-4.109, 4.26, -14.742], [0.273, 8.024, -14.335], [-0.301, 5.364, -14.268], [-3.722, 10.136, -13.924], [-4.842, 7.591, -13.912], [-2.734, 4.44, -13.13], [-0.619, 3.342, -13.248], [0.612, 1.359, -13.629], [-1.445, 9.514, -13.529], [-2.089, 7.295, -13.038], [1.863, 3.799, -13.181], [-2.145, 1.833, -12.177], [-6.038, 5.492, -12.175], [3.56, 5.648, -11.722], [-5.889, 7.802, -11.792], [-0.02, 6.169, -11.614], [-0.442, 9.026, -11.424], [-3.532, 6.145, -11.15], [-3.792, 8.856, -11.395], [0.309, 2.618, -11.128], [-0.115, 4.535, -9.55], [-2.095, 2.747, -9.63], [-4.196, 10.461, -9.403], [-4.066, 4.422, -9.355], [-2.105, 8.892, -9.319], [2.092, 3.139, -9.185], [2.065, 7.406, -7.366], [0.016, 5.872, -7.332], [-2.062, 7.376, -7.306], [-6.248, 7.376, -7.288], [-4.157, 5.92, -7.264], [-0.023, 0.064, -7.259], [-2.087, 8.855, -5.218], [-6.262, 8.855, -5.218], [-2.087, 2.952, -5.218], [-4.174, 4.428, -5.218], [-4.174, 10.331, -5.218], [0.0, 4.428, -5.218], [-4.174, 5.904, -3.131], [-4.174, 11.807, -3.131], [0.0, 5.904, -3.131], [-2.087, 7.38, -3.131], [-6.262, 7.38, -3.131], [2.087, 7.38, -3.131], [-2.087, 8.855, -1.044], [-6.262, 8.855, -1.044], [-2.087, 2.952, -1.044], [-4.174, 4.428, -1.044], [-4.174, 10.331, -1.044], [0.0, 4.428, -1.044], [-4.174, 5.904, 1.044], [-8.349, 5.904, 1.044], [0.0, 5.904, 1.044], [-2.087, 7.38, 1.044], [-6.262, 7.38, 1.044], [2.087, 7.38, 1.044], [-2.087, 8.855, 3.131], [-6.262, 8.855, 3.131], [-2.087, 2.952, 3.131], [-4.174, 4.428, 3.131], [-4.174, 10.331, 3.131], [0.0, 4.428, 3.131], [-4.174, 5.904, 5.218], [-8.349, 5.904, 5.218], [0.0, 5.904, 5.218], [-2.087, 7.38, 5.218], [-6.262, 7.38, 5.218], [2.087, 7.38, 5.218], [-0.017, 4.391, 7.275], [-4.131, 10.292, 7.281], [-4.223, 4.427, 7.3], [-6.259, 8.873, 7.293], [-2.13, 2.979, 7.308], [-2.068, 8.79, 7.348], [-8.27, 5.997, 9.242], [-4.238, 6.002, 9.288], [0.138, 5.654, 9.482], [2.061, 7.346, 9.349], [-1.977, 7.196, 9.359], [-6.285, 7.597, 9.503], [1.624, 3.683, 10.955], [-4.765, 10.79, 11.504], [-4.223, 5.012, 11.67], [-6.636, 4.74, 11.953], [-2.366, 8.025, 11.733], [0.105, 4.821, 12.272], [-2.078, 1.917, 11.849], [-2.079, 4.41, 12.71], [-6.304, 7.359, 12.436], [-0.24, 0.402, 13.306], [-4.531, 3.39, 13.189], [-0.72, 6.695, 13.434], [-4.672, 9.25, 13.204], [-3.842, 6.506, 13.376], [0.256, 2.988, 13.968], [1.576, 5.28, 14.057], [-2.355, 2.08, 14.458], [-6.117, 5.356, 14.638], [-2.468, 8.517, 14.708], [2.118, 3.372, 14.85], [-2.257, 6.413, 14.94], [-1.154, 0.705, 15.37], [-5.297, 3.93, 15.854], [-7.664, 6.898, 16.284], [-3.274, 4.564, 15.37], [-0.638, 5.221, 15.706], [-5.03, 7.755, 15.683], [-0.203, 8.044, 16.301], [-4.71, 10.492, 15.688], [1.797, 6.152, 17.041], [-2.822, 9.63, 17.265], [-1.49, 2.809, 16.968], [-5.01, 5.502, 17.282], [1.271, 3.515, 16.795], [-2.666, 6.833, 16.955], [-3.116, 2.043, 18.086], [-7.106, 5.701, 18.02], [-0.453, 4.602, 17.653], [-4.346, 8.085, 17.688], [-4.736, 3.28, 18.846], [-0.436, 0.77, 18.889], [-0.378, 6.427, 18.676], [-5.182, 9.925, 18.76], [-2.43, 4.742, 18.664], [-6.095, 7.458, 18.723], [1.562, 5.617, 20.374], [-3.055, 7.93, 19.428], [0.13, 3.466, 19.314], [-4.468, 5.716, 20.128], [-2.363, 2.407, 20.049], [-6.994, 4.764, 19.958], [-2.361, 6.149, 20.309], [1.862, 3.538, 20.525], [-1.09, 1.096, 21.077], [-5.389, 3.806, 20.917], [-1.033, 4.856, 21.352], [-4.85, 8.433, 21.335], [-0.889, 7.584, 21.104], [-4.568, 11.112, 21.944], [-3.564, 3.82, 21.983], [-7.383, 7.506, 21.189], [0.984, 6.788, 22.842], [-2.524, 9.148, 22.598], [-1.045, 2.507, 22.764], [-5.764, 5.705, 22.529], [1.326, 3.996, 22.707], [-3.08, 6.48, 22.425], [-3.003, 2.773, 23.694], [-7.485, 5.085, 23.621], [-0.326, 5.206, 23.304], [-4.763, 7.51, 23.211], [-4.718, 3.911, 24.475], [-0.863, 0.326, 24.416], [-1.366, 7.136, 24.406], [-4.647, 9.321, 24.334], [-1.982, 4.539, 24.402], [-6.769, 7.581, 24.094]]}, "structure_relaxed_in_r2scan": {"lattice_angstrom": [[4.174, 5.904, 0.0], [-8.349, 5.904, 0.0], [2.81, -3.356, 41.103]], "species": ["Pd", "Pd", "Pd", "Pd", "Pd", "Pd", "B", "B", "B", "B", "Pd", "Pd", "Pd", "Pd", "Pd", "P", "Pd", "P", "Pd", "Pd", "Pd", "Pd", "In", "P", "In", "Pd", "In", "Pd", "Pd", "P", "In", "P", "P", "In", "In", "P", "In", "P", "P", "In", "In", "In", "In", "In", "P", "P", "P", "In", "In", "In", "P", "P", "P", "In", "In", "In", "P", "P", "P", "In", "In", "In", "P", "P", "P", "In", "In", "In", "P", "P", "P", "In", "In", "In", "P", "P", "P", "P", "P", "P", "In", "In", "In", "In", "In", "In", "P", "P", "P", "Pd", "P", "P", "Pd", "In", "P", "In", "Pd", "In", "Pd", "Pd", "Pd", "Pd", "Pd", "Pd", "Pd", "Pd", "Pd", "Pd", "B", "B", "B", "B", "Pd", "Pd", "Pd", "Pd", "Pd", "Pd", "Pd", "Pd", "Pd", "Pd", "Pd", "Pd", "B", "B", "B", "B", "Pd", "Pd", "Pd", "Pd", "Pd", "Pd", "Pd", "Pd", "Pd", "Pd", "Pd", "Pd", "B", "B", "B", "B", "Pd", "Pd", "Pd", "Pd", "Pd", "Pd", "Pd", "Pd", "Pd", "Pd", "Pd", "Pd", "B", "B", "B", "B", "Pd", "Pd", "Pd", "Pd", "Pd", "Pd"], "cartesian_positions_angstrom": [[-2.115, 8.534, -15.87], [1.295, 3.919, -16.06], [-3.102, 6.067, -15.363], [-1.348, 2.684, -15.436], [-5.822, 5.447, -15.421], [2.49, 6.023, -14.595], [-1.044, 6.763, -15.872], [-3.894, 11.869, -15.175], [-5.309, 9.311, -15.068], [-4.07, 4.278, -14.768], [0.27, 8.047, -14.374], [-0.336, 5.406, -14.319], [-3.729, 10.144, -13.928], [-4.853, 7.616, -13.898], [-2.741, 4.433, -13.151], [-0.592, 3.372, -13.285], [0.619, 1.363, -13.611], [-1.457, 9.475, -13.556], [-2.084, 7.276, -12.985], [1.843, 3.827, -13.17], [-2.127, 1.824, -12.214], [-5.993, 5.464, -12.231], [3.59, 5.653, -11.72], [-5.917, 7.761, -11.776], [0.009, 6.137, -11.653], [-0.421, 9.04, -11.43], [-3.564, 6.118, -11.144], [-3.827, 8.853, -11.41], [0.31, 2.638, -11.101], [-0.128, 4.561, -9.557], [-2.101, 2.737, -9.655], [-4.208, 10.457, -9.404], [-4.056, 4.403, -9.324], [-2.114, 8.873, -9.355], [2.086, 3.128, -9.196], [2.062, 7.407, -7.363], [0.011, 5.865, -7.335], [-2.07, 7.38, -7.299], [-6.254, 7.372, -7.282], [-4.156, 5.918, -7.261], [-0.027, 0.059, -7.266], [-2.087, 8.855, -5.218], [-6.262, 8.855, -5.218], [-2.087, 2.952, -5.218], [-4.174, 4.428, -5.218], [-4.174, 10.331, -5.218], [0.0, 4.428, -5.218], [-4.174, 5.904, -3.131], [-4.174, 11.807, -3.131], [0.0, 5.904, -3.131], [-2.087, 7.38, -3.131], [-6.262, 7.38, -3.131], [2.087, 7.38, -3.131], [-2.087, 8.855, -1.044], [-6.262, 8.855, -1.044], [-2.087, 2.952, -1.044], [-4.174, 4.428, -1.044], [-4.174, 10.331, -1.044], [0.0, 4.428, -1.044], [-4.174, 5.904, 1.044], [-8.349, 5.904, 1.044], [0.0, 5.904, 1.044], [-2.087, 7.38, 1.044], [-6.262, 7.38, 1.044], [2.087, 7.38, 1.044], [-2.087, 8.855, 3.131], [-6.262, 8.855, 3.131], [-2.087, 2.952, 3.131], [-4.174, 4.428, 3.131], [-4.174, 10.331, 3.131], [0.0, 4.428, 3.131], [-4.174, 5.904, 5.218], [-8.349, 5.904, 5.218], [0.0, 5.904, 5.218], [-2.087, 7.38, 5.218], [-6.262, 7.38, 5.218], [2.087, 7.38, 5.218], [-0.018, 4.401, 7.28], [-4.14, 10.296, 7.278], [-4.226, 4.432, 7.297], [-6.265, 8.871, 7.289], [-2.134, 2.984, 7.315], [-2.071, 8.79, 7.358], [-8.283, 6.002, 9.237], [-4.236, 6.007, 9.292], [0.125, 5.641, 9.517], [2.058, 7.343, 9.347], [-1.988, 7.21, 9.381], [-6.288, 7.597, 9.487], [1.651, 3.643, 10.997], [-4.727, 10.813, 11.527], [-4.22, 4.988, 11.671], [-6.614, 4.728, 11.962], [-2.378, 8.012, 11.778], [0.096, 4.809, 12.237], [-2.034, 1.939, 11.837], [-2.086, 4.44, 12.703], [-6.26, 7.34, 12.472], [-0.204, 0.441, 13.318], [-4.524, 3.416, 13.255], [-0.685, 6.695, 13.428], [-4.669, 9.256, 13.234], [-3.847, 6.467, 13.418], [0.292, 3.013, 13.961], [1.616, 5.299, 14.002], [-2.316, 2.113, 14.434], [-6.136, 5.342, 14.667], [-2.462, 8.476, 14.724], [2.13, 3.413, 14.875], [-2.252, 6.389, 14.964], [-1.149, 0.707, 15.329], [-5.298, 3.912, 15.858], [-7.684, 6.918, 16.307], [-3.267, 4.541, 15.449], [-0.626, 5.223, 15.704], [-5.048, 7.784, 15.715], [-0.2, 8.025, 16.287], [-4.678, 10.508, 15.68], [1.811, 6.162, 16.99], [-2.832, 9.613, 17.279], [-1.459, 2.814, 16.969], [-5.047, 5.525, 17.254], [1.279, 3.541, 16.8], [-2.675, 6.828, 16.982], [-3.093, 2.052, 18.06], [-7.141, 5.698, 18.0], [-0.454, 4.609, 17.659], [-4.348, 8.076, 17.742], [-4.724, 3.301, 18.814], [-0.47, 0.762, 18.909], [-0.345, 6.448, 18.648], [-5.175, 9.907, 18.823], [-2.388, 4.726, 18.694], [-6.132, 7.456, 18.729], [1.538, 5.601, 20.383], [-3.039, 7.973, 19.454], [0.135, 3.449, 19.311], [-4.44, 5.737, 20.078], [-2.382, 2.385, 20.056], [-6.969, 4.815, 19.958], [-2.34, 6.179, 20.289], [1.843, 3.532, 20.558], [-1.102, 1.071, 21.065], [-5.36, 3.816, 20.858], [-1.03, 4.884, 21.343], [-4.889, 8.408, 21.351], [-0.856, 7.595, 21.082], [-4.59, 11.097, 21.943], [-3.565, 3.848, 21.979], [-7.406, 7.498, 21.218], [0.953, 6.784, 22.857], [-2.534, 9.167, 22.504], [-1.088, 2.525, 22.719], [-5.725, 5.704, 22.504], [1.304, 3.996, 22.745], [-3.066, 6.502, 22.38], [-3.018, 2.778, 23.693], [-7.455, 5.067, 23.591], [-0.357, 5.219, 23.321], [-4.748, 7.488, 23.228], [-4.759, 3.873, 24.446], [-0.875, 0.333, 24.386], [-1.43, 7.134, 24.413], [-4.632, 9.324, 24.295], [-2.015, 4.527, 24.4], [-6.764, 7.547, 24.095]]}}], "notes_on_the_results": {"notes": ["in all of its cells the two crystals have mixed, so the interface isn't abrupt: the barrier there is that of the mixed layer found, and not of the contact's own crystal and face, and the interface energy includes the heat of that reaction, as far as this thin cell and short search let it go", "the search could add or remove atoms at the chemical potentials given, as if from a reservoir, and the interface energy includes what that gained; had the two crystals been their only source, with pure elements left over, the same cells would give 0.32 J/m², or less if those elements reacted in turn"]}, "run_times": ["structure search with the learned potential PET-MAD, 2 runs (165 to 166 atoms): 1,305 to 1,613 s each on 16 vCPUs (AMD EPYC).", "r²SCAN relaxation in our DFT code, 2 runs (165 to 166 atoms): 201 to 251 s each on 16 vCPUs (AMD EPYC).", "r²SCAN single point in our DFT code (165 atoms): 979 s on 60 vCPUs (Intel Xeon).", "r²SCAN single point in our DFT code (166 atoms): 393 s on 60 vCPUs (Intel Xeon)."]}